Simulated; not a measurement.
{"formula": "RbK2Au3P2", "space_group": "R-3m", "property": "spin–orbit splittings at the band edges", "method": {"name": "r²SCAN with spin–orbit coupling", "program": "dft", "known_error": "In our tests on 11 semiconductors with no atom heavier than tellurium, r²SCAN's split-off energies were typically 5% under the measured ones (in Carrier and Wei, arXiv:cond-mat/0403409), while its gaps are usually too narrow, and its spin splittings have had only one test against measurement (Sakano et al., arXiv:1205.3005)."}, "notes": ["The bands, and so the gap, were made self-consistent with spin–orbit coupling, with no atom moved.", "The crystal has an inversion, which with time reversal keeps every level twofold, so no band's spins are split.", "Coordinates of k are in the reciprocal axes of the conventional cell.", "The remaining notes are on the crystal's structure and ground state.", "The gap in r²SCAN+rVV10 is typically 20 to 30% too narrow, by our tests.", "With spin–orbit coupling a gap in r²SCAN+rVV10 is usually too narrow, so it needn't be nearer the real one than the gap without."], "values": {"r²SCAN_gap_without_the_coupling_eV": 1.35, "r²SCAN_gap_with_the_coupling_eV": 1.09, "valence_top_at": "zone-boundary point k = (0, 0, 1.5)", "conduction_bottom_at": "zone-boundary point k = (0, 0, 1.5)", "valence_spin_splitting_meV": 0, "valence_spin_splitting_coefficient_α_eV_Å": 0, "conduction_spin_splitting_meV": 0, "conduction_spin_splitting_coefficient_α_eV_Å": 0}, "structure": {"cell": {"a": 6.089, "c": 19.733}, "sites": [["Rb", "3a", 0, 0, 0], ["K", "6c", 0, 0, 0.4128], ["Au", "9d", 0.5, 0, 0.5], ["P", "6c", 0, 0, 0.2498]], "relaxed_in": "r²SCAN+rVV10", "starting_structure": "a calculated one, made by putting other elements into a structure from the Materials Project or the Crystallography Open Database and relaxing it with the learned potential PET-OMat"}, "ground_state": {"method": "r²SCAN+rVV10", "program": "dft", "energy_above_hull_meV_per_atom": 0, "magnetic_order": "none"}, "notes_on_the_results": {"notes": ["Without the coupling, neither edge is a threefold level that lies clear of the other bands, so no split-off energy is given."]}, "run_times": {"this_property": ["r²SCAN single point, 2 runs (8 atoms): 5 s (4×4×4 k-mesh) and 6 s (196 k-points) on 4 vCPUs.", "r²SCAN single point with band energies, 2 runs (8 atoms, 4×4×4 k-mesh): 3 s (bands at 12 k-points) and 21 s (bands at 48 k-points) on 4 vCPUs.", "r²SCAN+SOC single point with band energies (8 atoms, 4×4×4 k-mesh, with a search for the band edges over many further k-points): 7 s on 16 vCPUs (Intel Xeon).", "Together these used 4.2 vCPU-minutes."]}}